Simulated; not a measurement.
{"formula": "LiBa2CuAs2", "space_group": "P-6m2", "property": "band gap", "method": {"name": "HSE06, without phonons or spin–orbit coupling, but for the values that name the coupling", "program": "dft", "known_error": "In our tests on 80 compounds of Cu or Ag, HSE06 missed the measured gap by 0.35 eV on average, and was usually too narrow."}, "values": {"band_gap_eV": 1.04, "gap_type": "indirect", "valence_top_at": "Γ", "conduction_bottom_at": "M", "least_direct_gap_eV": 1.11, "least_direct_gap_at": "Γ", "band_gap_with_spin_orbit_eV": 1.0}, "structure": {"cell": {"a": 4.444, "c": 9.002}, "sites": [["Li", "1a", 0, 0, 0], ["Ba", "2h", "1/3", "2/3", 0.2512], ["Cu", "1f", "2/3", "1/3", 0.5], ["As", "1b", 0, 0, 0.5], ["As", "1e", "2/3", "1/3", 0]], "relaxed_in": "r²SCAN+rVV10", "starting_structure": "a calculated one from the Open Quantum Materials Database"}, "ground_state": {"method": "r²SCAN+rVV10", "program": "dft", "energy_above_hull_meV_per_atom": 18, "band_gap_eV": 0.64, "magnetic_order": "none"}, "notes_on_the_results": {"notes": ["The gap with spin–orbit coupling is HSE06's, less the 0.04 eV that the coupling takes from the gap in r²SCAN on this structure."]}, "run_times": {"this_property": ["HSE06 single point with band energies (6 atoms, 108 k-points, bands at 2 k-points): 22 s on 16 vCPUs (Intel Xeon).", "r²SCAN single point, 2 runs (6 atoms): 6 s (75 k-points) and 19 s (324 k-points) on 4 vCPUs (Intel Xeon).", "r²SCAN single point with band energies, 2 runs (6 atoms, 196 k-points): 9 s (bands at 8 k-points) and 19 s (bands at 77 k-points) on 4 vCPUs (Intel Xeon).", "r²SCAN+SOC single point with band energies (6 atoms, 108 k-points, with a search for the band edges over many further k-points): 14 s on 16 vCPUs (Intel Xeon).", "Together these used 13 vCPU-minutes.", "Of these, the runs added for a study of the band edges with spin–orbit coupling (methods run: r²SCAN, r²SCAN+SOC) used 7.3 vCPU-minutes.", "A calculation may also rest on runs that weren't added for it."]}}